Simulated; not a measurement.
{"formula": "PdPtZn3", "space_group": "Cmcm", "property": "plasma frequency and Fermi velocity", "method": {"name": "r²SCAN", "program": "The DFT code and BoltzTraP2 26.3.1", "known_error": "In our tests on 28 metals, its plasma frequencies missed the measured ones by 13% in the median and were mostly too high, most of all in the magnets Fe and FeSn, at 1.7 and 2.6 times the measured."}, "notes": ["BoltzTraP2 interpolated the bands from 1710 irreducible k-points. The sums over the Fermi surface are at 300 K, without spin–orbit coupling. The plasma frequency is Drude's, unscreened. All electrons are taken to have one mean free path λ, which isn't calculated. Correlations that make electrons heavier are left out."], "values": {"plasma_frequency_eV": 6.82, "rms_fermi_velocity_1e5_m_per_s": 9.23, "resistivity_times_mean_free_path_1e-16_ohm_m2": 10.0, "lowest_plasma_frequency_eV": 5.65, "highest_plasma_frequency_eV": 7.39, "resistivity_times_mean_free_path_along_best_axis_1e-16_ohm_m2": 8.28, "resistivity_times_mean_free_path_along_worst_axis_1e-16_ohm_m2": 16.7}, "structure": {"cell": {"a": 4.409, "b": 14.429, "c": 4.404}, "sites": [["Pd", "4c", 0, 0.1477, 0.25], ["Pt", "4c", 0, 0.3535, 0.25], ["Zn", "4c", 0, 0.5493, 0.25], ["Zn", "4c", 0, 0.75, 0.25], ["Zn", "4c", 0, 0.9505, 0.25]], "relaxed_in": "r²SCAN", "starting_structure": "a calculated one from the Alexandria database"}, "ground_state": {"method": "r²SCAN", "program": "dft", "energy_above_hull_meV_per_atom": 42, "magnetic_order": "none"}, "notes_on_the_results": {"notes": ["The plasma frequency is 7.39 eV along c, 7.29 along a and 5.65 along b, with a root mean square of 6.82. On their own k-mesh, these sums have 0.29 states per eV and atom at the Fermi level.", "The resistivity times λ is 8.28 × 10⁻¹⁶ Ω m² along c, 8.48 along a and 16.7 along b, with a harmonic mean of 10.0."]}, "run_times": {"this_property": ["r²SCAN single point with band energies, 8 runs (10 atoms, 336 k-points): from 10 s (bands at 264 k-points) to 34 s (bands at 650 k-points) on 16 vCPUs, summing to 3.1 min.", "BoltzTraP2, band interpolation and Boltzmann transport, 4 runs (10 atoms, 6 bands): from 12 s (102 irreducible k-points) to 27 s (1,710 irreducible k-points) on 4 vCPUs (AMD EPYC), summing to 72 s.", "Together these used 55 vCPU-minutes."]}}